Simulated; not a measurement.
{"formula": "MnB4", "space_group": "P2_1/c", "property": "the elastic constants, and the bulk, shear and Young's moduli", "method": {"name": "small strains, starting from the crystal as relaxed in optB86b-vdW", "program": "VASP 6.6.1", "run_in": "optB86b-vdW", "as_run": ["VASP strained the relaxed crystal, in optB86b-vdW."], "in_general": "The cell is strained slightly along each independent direction, its atoms are relaxed, and the elastic constants are read from the stresses, in the ground state's own method and magnetic order. The moduli are Hill's means for a dense polycrystal at 0 K. They say how a perfect crystal gives at first, and nothing of when it yields or breaks. Our DFT code, VASP or ABINIT gives the forces and stresses, and our own scripts fit the constants to them. Outside our DFT code they also relax the atoms, and they correct VASP's stress for its cutoff."}, "notes": ["VASP strained the relaxed crystal, in optB86b-vdW."], "structure": {"cell": {"a": 5.434, "b": 5.35, "c": 5.467, "beta": 114.87}, "sites": [["Mn", "4e", 0.2292, 0.0004, 0.2229], ["B", "4e", 0.1356, 0.6862, 0.3617], ["B", "4e", 0.1706, 0.1305, 0.8248], ["B", "4e", 0.3375, 0.6304, 0.1575], ["B", "4e", 0.3705, 0.1805, 0.6253]], "relaxed_in": "optB86b-vdW", "starting_structure": "a calculated one from the Materials Project"}, "values": {"bulk_modulus_in_GPa": 274, "shear_modulus_in_GPa": 239, "Young's_modulus_in_GPa": 555}, "notes_on_the_results": {"notes": ["Elastic constants in GPa (atoms relaxed under strains of about 2%, x along a and y in the plane of a and b): C₁₁ = 524, C₁₂ = 89.3, C₁₃ = 103, C₂₂ = 880, C₂₃ = 105, C₃₃ = 532, C₄₄ = 234, C₅₅ = 207, C₆₆ = 229, C₁₅ = 13.2, C₂₅ = 1.7, C₃₅ = −11.2, C₄₆ = −5.6.", "A polycrystal, by Hill's mean: bulk modulus 274 GPa, shear modulus 239 GPa, Young's modulus 555 GPa, Poisson's ratio 0.16."]}, "run_times": {"this_calculation": ["The learned potential PET-OMat, finite-difference Hessian to precondition DFT's relaxation, 8 runs (20 atoms): 12 to 15 s each on 4 vCPUs (AMD EPYC), summing to 1.8 min.", "VASP, optB86b-vdW relaxation in a fixed cell for the elastic constants, 8 runs (20 atoms, 11×11×11 k-mesh): from 20 min (4 steps) to 72 min (8 steps) on 32 vCPUs, summing to 5.0 h.", "Together these used 161 vCPU-hours."]}}